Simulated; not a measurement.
{"material": "amorphous Hf₅₂Ba₄₈ oxide", "nominal_atomic_percent": {"Ba": 19.05, "Hf": 20.63, "O": 60.32}, "how_its_cells_were_made": "The learned potential PET-MAD-S 1.6 cooled 6 melts of about 100 atoms (starting temperature 4400 to 4500 K) at 98 to 99 K/ps, with its pressure corrected to DFT's, to 45% of their starting temperature, and then to 300 K in a few ps. VASP, in r²SCAN+rVV10 without spin, then relaxed each glass's atoms and volume at 0 K. Springs kept the hot anions from pairing. So fast a quench leaves more disorder than a real glass has, and the composition may really crystallise or unmix.", "cell": "Number 2 of 6. One cell's values scatter about the glass's.", "atoms_in_the_cell": {"Ba": 19, "Hf": 20, "O": 59}, "structure": {"method": "A learned potential's quench, last relaxed in r²SCAN+rVV10 by our DFT code.", "cubic_cell_side_angstrom": 11.925, "positions_angstrom": {"Ba": [[8.82, 11.4, 3.77], [5.43, 10.15, 9.99], [10.98, 9.98, 6.39], [10.72, 2.88, 5.51], [8.27, 7.64, 3.69], [4.08, 0.94, 3.81], [8.87, 1.48, 9.0], [5.22, 4.72, 2.23], [2.51, 6.52, 2.73], [5.71, 4.83, 9.08], [5.36, 9.13, 5.24], [11.88, 6.61, 5.4], [10.13, 4.87, 2.3], [2.36, 6.96, 8.51], [6.88, 2.41, 5.66], [2.91, 3.72, 6.14], [3.34, 1.38, 0.09], [7.28, 7.38, 0.18], [11.02, 1.53, 0.18]], "Hf": [[8.95, 10.42, 0.04], [7.58, 4.15, 0.12], [8.54, 8.45, 8.38], [0.62, 5.38, 11.38], [1.81, 11.06, 9.77], [0.24, 3.96, 8.52], [9.55, 5.1, 9.82], [11.21, 8.3, 10.68], [4.79, 0.78, 7.75], [2.91, 8.47, 11.71], [5.45, 10.08, 1.67], [7.14, 1.34, 1.43], [0.36, 0.48, 3.55], [7.56, 11.06, 7.02], [8.71, 5.78, 6.73], [1.28, 3.15, 2.72], [5.64, 5.72, 5.64], [2.02, 9.79, 3.45], [1.34, 0.63, 6.46], [11.29, 8.77, 1.84]], "O": [[7.65, 5.33, 1.91], [9.24, 10.31, 8.07], [4.53, 8.41, 0.94], [6.77, 9.22, 8.0], [4.28, 5.97, 7.0], [9.58, 5.24, 5.04], [9.19, 8.65, 10.34], [1.59, 8.78, 1.72], [2.15, 6.53, 11.88], [1.0, 5.15, 7.17], [7.12, 4.59, 6.8], [9.31, 9.17, 1.77], [6.94, 9.95, 0.1], [3.89, 8.08, 10.07], [5.02, 2.67, 7.83], [1.08, 11.11, 7.78], [2.0, 8.29, 4.63], [9.39, 11.88, 10.75], [9.21, 5.53, 11.7], [11.09, 3.76, 10.31], [11.04, 9.87, 0.02], [11.83, 10.42, 3.09], [5.11, 4.0, 4.77], [6.07, 5.36, 11.5], [1.67, 4.61, 9.83], [11.38, 6.39, 9.83], [0.62, 2.29, 7.48], [6.59, 0.2, 8.61], [11.51, 7.21, 0.39], [11.43, 0.39, 5.45], [1.85, 11.38, 4.7], [1.42, 2.05, 4.57], [6.66, 9.62, 3.05], [5.06, 6.76, 4.04], [3.0, 10.48, 11.38], [8.07, 3.74, 10.05], [5.39, 0.14, 1.3], [1.11, 0.65, 10.63], [8.07, 9.86, 5.51], [11.18, 2.09, 2.97], [8.61, 11.87, 1.36], [1.04, 9.02, 10.01], [10.93, 7.41, 3.2], [3.92, 10.28, 3.1], [1.57, 1.0, 2.04], [8.27, 6.38, 8.82], [3.59, 11.84, 9.11], [0.95, 4.75, 3.86], [7.25, 6.99, 5.93], [10.17, 4.43, 7.83], [3.16, 3.23, 2.29], [5.72, 11.74, 6.14], [8.69, 2.68, 1.01], [3.26, 1.1, 6.42], [9.81, 7.63, 7.0], [6.05, 2.77, 0.52], [8.64, 0.71, 6.42], [0.52, 4.09, 1.0], [6.96, 1.47, 3.33]]}}, "density": {"method": "The volume that VASP's r²SCAN+rVV10 gave after the learned potential's quench.", "known_error": "It was 4% from the measured density (root mean square) in 45 oxide glasses and dense films.", "g_per_cm3": 6.97}, "thermal_conductivity": {"method": "Calculated by the harmonic theory of Allen and Feldman, in r²SCAN+rVV10 without spin, by our plane-wave PAW DFT code. That relaxed the cell's atoms again at its volume, to 0.003 eV/Å, and found its force constants by perturbation theory, at 500 eV and Γ. They were interpolated to 4×4×4 wavevectors, with the long-ranged forces of the Born charges. A mode's diffusivity sums its couplings to the others by the heat flux, and we gave that sum's delta function a Gaussian's standard deviation of 0.84 meV, which is four spacings of the lower half of the modes. The modes have Bose–Einstein statistics, and the structure is frozen at every temperature. Anharmonicity, the long free paths of sound waves, any electrons' heat and a film's interfaces are left out.", "known_error": "It usually reads low, and it failed its check on films. For about 55 bulk oxide glasses at room temperature, it gave a median 0.8 of the measured value, and 0.65 to 1.1 for eight in ten. About a quarter of those were measured as diffusivities, which we multiplied by our own heat capacities. For 19 oxide and nitride films the median was 0.8 too, but that range was 0.5 to 1.6, and it predicted the changes between one laboratory's films no better than assuming none. In–Zn and In–Ga–Zn oxides read 0.45 to 0.75, and no oxide of Hf or Zr could be checked. Other temperatures are nearly unchecked, and the cold values can be much lower still, as Si₃N₄'s was at 100 K.", "cautions": ["Some of these results are doubtful; see the notes after them."], "at_300_k_w_per_m_k": 0.523, "along_x_y_and_z_at_300_k_w_per_m_k": [0.489, 0.568, 0.513], "by_temperature_w_per_m_k": {"100 K": 0.312, "150 K": 0.396, "200 K": 0.455, "250 K": 0.495, "300 K": 0.523, "400 K": 0.557, "500 K": 0.576, "600 K": 0.587}, "notes_on_the_results": {"cautions": ["In this cell, some interpolated modes away from Γ are imaginary, and are left out."]}}, "dielectric_response": {"method": "Perturbation theory in r²SCAN+rVV10 by our DFT code, on a shifted 2×2×2 mesh, with the ions' part from the harmonic modes at Γ. One soft mode can dominate that part in a cell.", "known_error": "These weren't themselves checked against measurements. In 356 oxide cells both constants were a median 2% above those of a method in VASP, whose static constant erred by about 25% against measured oxides. That one was 1.6 to 1.8 times too high for five of nine films with much La or Zr, and only 0.4 to 0.6 of the four highest measured constants, those of Nb₂O₅, SrTa₂O₆, LaLuO₃ and a bismuth borate.", "electronic_dielectric_constant": 3.65, "static_dielectric_constant": 20.3, "mean_born_charges_e": {"Ba": 2.74, "Hf": 4.38, "O": -2.37}}, "run_times": ["r²SCAN+rVV10 relaxation, perturbation theory with a field and Allen–Feldman sums in our DFT code (98 atoms): 936 s on 16 vCPUs (AMD EPYC)."]}